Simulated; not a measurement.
{"subject": "Segregation of W to the coincidence interface of Cu(111) with N-terminated TiN(111)", "series": ["Guests at the coincidence interface of Cu(111) with N-terminated TiN(111), in which the guest changes", "W at the interfaces of Cu (fcc), in which the other material or the faces that meet changes"], "method": "Plane-wave PAW r²SCAN in our DFT code, at a cutoff of 510 eV, with no spin–orbit coupling, zero-point energy or entropy. The periodic cell has 147 sites and one guest for every 0.66 nm² of the interface, 8.8 Å from its images. Its size is fixed, and its second interface, whose atoms are held, is 14.0 Å away across the Cu. The learned potential PET-MAD proposed forms at the interface from 19 starts. r²SCAN relaxed 3 of those forms, mostly the likeliest to be lowest. The perfect crystal, in a cell of 108 sites, was searched likewise. The starts had the guest both on sites and in holes, and an atom that it replaces goes to the perfect crystal. A guest beside a vacancy wasn't tried, and a large one may lie lower there. Nor was it tried on the sites of the TiN or inside that, where it may lie lower. Relaxations ran to 0.015 eV/Å, looser than the program's default, on 6 k-points with a Gaussian smearing of 0.25 eV. Each energy is a single point on 36 k-points, at a smearing of 0.15 eV, with a search for lower electronic states, extrapolated to no smearing. In those the program solves a few k-points and interpolates to the rest, which isn't its default, and the search's trials take a coarser mesh. The other cells' meshes are about as dense. The other methods are such single points on r²SCAN's lowest structures, scaled to their own volume of Cu: PBEsol (480 eV, lengths × 0.9964) and RPBE (480 eV, lengths × 1.0269). Neighbours are an element's atoms up to 1.25 times as far as its nearest. A segregation energy is a form's energy less that of the guest's lowest form in the perfect crystal, so a negative one means that the interface binds it. Whether the guest would dissolve or precipitate isn't tested.", "known_errors": "In our tests on 6 cases at interfaces, twice the area moved the lowest segregation energy by 0.04 eV on average (8% of the mean size, and at most 0.11 eV), and the change in the work of separation by 0.07 eV on average (8% of the mean size, and at most 0.18 eV). Harder searches on other potentials found a form over 0.05 eV lower, in the bulk or at the interface, in none of 20 random cases, and on the faces in 4 of 20. None of those tests had a compound wire or SiO2. ", "lab_check": "Too few measurements could be compared to pass or fail our segregation energies at interfaces. Against the only one, a loosely measured enthalpy at Al's interface with Al₂O₃, r²SCAN bound the guest too weakly, by 57% of the measured size.", "clean_interface": {"method": "r²SCAN", "surface_cells_of_wire_and_partner": [4, 3], "angle_between_their_shortest_lattice_vectors_deg": 30.0, "wire_strain_percent": 0, "partner_principal_strains_percent": [-2.4, -2.4], "wire_thickness_A": 14.0, "partner_thickness_A": 8.9, "wire_atoms_in_a_full_layer": 12, "wire_atoms_added_at_the_interface": 0, "wires_outer_layers": [{"atoms": 12, "spacing_from_the_partners_first_layer_A": 1.69}], "pairs_across_the_interface": {"Cu-N": {"shortest_A": 1.9, "within_2.44_A": {"pairs_per_nm2": 31.6, "mean_A": 2.13}}, "Cu-Ti": {"shortest_A": 2.81, "within_3.5_A": {"pairs_per_nm2": 27.1, "mean_A": 3.06}}}, "work_of_separation_J_m2": 2.07, "work_of_parting_one_layer_within_the_wire_J_m2": 3.47, "found_by": "learned potentials' searches over translations and the number of the wire's atoms, with the lowest forms relaxed in r²SCAN. The orientation and termination were chosen, and the interface was kept sharp."}, "doubts": ["Some of these results are doubtful; see the notes after them."], "in_the_perfect_crystal": [{"form": "in place of Cu", "r²SCAN": {"site_without_the_guest": {"neighbours": "12 Cu at a mean 2.53 Å", "Voronoi_volume_A3": 11.4}, "guest_to_neighbours_A": {"Cu": [2.57, 2.57, 2.57, 2.57, 2.57, 2.57, 2.57, 2.57, 2.57, 2.57, 2.57, 2.57]}, "guest_Voronoi_volume_A3": 12.0, "largest_move_of_the_host_A": 0.04, "guest_Bader_charge_e": 0.57, "guest_Hirshfeld_moment_muB": 0.0}, "PBEsol": {"guest_Hirshfeld_moment_muB": 0.0}, "RPBE": {"guest_Hirshfeld_moment_muB": 0.0}}], "at_the_interface": [{"form": "in place of Cu, 0.3 Å from the plane", "such_places_per_nm2": 13.55, "r²SCAN": {"site_without_the_guest": {"neighbours": "2 N at a mean 2.17 Å, 9 Cu at a mean 2.53 Å and 3 Ti at a mean 3.28 Å", "Voronoi_volume_A3": 10.9}, "guest_off_that_site_A": 0.84, "guest_to_neighbours_A": {"N": [1.97, 1.97, 2.06], "Cu": [2.57, 2.67, 2.67, 2.67, 2.69, 2.8, 2.85, 2.93, 3.05]}, "guest_Voronoi_volume_A3": 10.9, "largest_move_of_the_host_A": 0.65, "guest_Bader_charge_e": 1.5, "guest_Hirshfeld_moment_muB": 0.0, "segregation_energy_eV": -1.69}, "PBEsol": {"guest_Hirshfeld_moment_muB": 0.0}, "RPBE": {"guest_Hirshfeld_moment_muB": 0.0}}, {"form": "in place of Cu, 2.9 Å from the plane (the roomiest site)", "such_places_per_nm2": 4.52, "r²SCAN": {"site_without_the_guest": {"neighbours": "12 Cu at a mean 2.53 Å", "Voronoi_volume_A3": 11.5}, "guest_to_neighbours_A": {"Cu": [2.56, 2.56, 2.56, 2.56, 2.57, 2.57, 2.57, 2.57, 2.58, 2.59, 2.59, 2.59]}, "guest_Voronoi_volume_A3": 12.0, "largest_move_of_the_host_A": 0.05, "guest_Bader_charge_e": 0.61, "guest_Hirshfeld_moment_muB": 0.0, "segregation_energy_eV": -0.02}}], "lowest_form": {"segregation_energy_eV": {"r²SCAN": -1.69, "PBEsol": -2.0, "RPBE": -1.97}, "agreement": "The methods agree on the sign. In r²SCAN, PBEsol and RPBE the interface binds the guest. They span 0.31 eV, or 16% of the largest.", "second_code": "On the same structures and the relaxations' k-points, VASP's r²SCAN differs from our DFT code's by -0.010 eV, or 0.6% of the value."}, "cohesion": {"method": "The cell is parted between its two materials by 13 Å of vacuum, with a dipole correction, and relaxed. The change in the work of separation is the guest's energy on the faces less that in its lowest form at the interface (Rice and Wang's measure), so a positive one strengthens it and a negative one embrittles it. This is ideal brittle parting, with no plasticity, and it matters only as far as the guest gathers there. r²SCAN relaxed 4 of the potential's forms on the faces. The two materials stay joined at the cell's second interface.", "lab_check": "This sort missed its lab check, of the sign of a guest's effect on adhesion. With the guest in the lowest form that counted on either face, r²SCAN (in some cases r²SCAN+rVV10) had the right sign in 12 of 13 cases where it lowers a measured adhesion, and in 6 of 11 where it raises one (3 of 11 before we found values on oxides' faces unsound, and stopped counting them). With the guest kept on the wire's face those were 9 of 13 and 9 of 11. Most of the measurements are loose, and a bare face can be far more reactive than a real one.", "with_the_guest_on_the_face_of_the_wire": {"form": "in place of Cu, 1.9 Å beneath the outermost plane of the face of Cu", "r²SCAN": {"site_without_the_guest": {"neighbours": "12 Cu at a mean 2.52 Å", "Voronoi_volume_A3": 11.3}, "guest_to_neighbours_A": {"Cu": [2.53, 2.53, 2.53, 2.56, 2.56, 2.57, 2.57, 2.57, 2.57, 2.62, 2.62, 2.62]}, "guest_Voronoi_volume_A3": 12.0, "largest_move_of_the_host_A": 0.12, "guest_Bader_charge_e": 0.61, "guest_Hirshfeld_moment_muB": 0.0, "change_in_work_function_eV": -0.01, "segregation_energy_eV": 0.04}, "PBEsol": {"guest_Hirshfeld_moment_muB": 0.0}, "RPBE": {"guest_Hirshfeld_moment_muB": 0.0}, "change_in_work_of_separation_eV_per_guest": {"r²SCAN": 1.74, "PBEsol": 2.04, "RPBE": 2.01}}, "with_the_guest_on_the_face_of_the_other_material": {"form": "added, 1.1 Å beyond the outermost plane of the face of TiN", "r²SCAN": {"guest_to_neighbours_A": {"N": [1.83, 1.83, 1.83]}, "largest_move_of_the_host_A": 0.3, "guest_Bader_charge_e": 1.89, "guest_Hirshfeld_moment_muB": 0.8, "change_in_work_function_eV": -2.2, "segregation_energy_eV": -2.72}, "PBEsol": {"guest_Hirshfeld_moment_muB": 0.71}, "RPBE": {"guest_Hirshfeld_moment_muB": 0.79}}}, "structure": {"about": "The lowest form at the interface, relaxed in r²SCAN, in Å, from the guest outwards. The interface is normal to z.", "cell": [[7.585, 4.379, 0.0], [-7.585, 4.379, 0.0], [0.0, 0.0, 22.909]], "atoms": "W 0.00 0.00 0.00; N 0.73 -1.44 1.12; N 0.73 1.46 1.11; N -1.75 0.01 1.09; Cu -2.46 -0.01 -0.74; Cu 1.38 2.19 -0.66; Cu 1.39 -2.19 -0.63; Cu -1.20 2.29 -0.65; Cu -1.24 -2.30 -0.66; Cu 2.73 -0.01 -0.64; Ti 1.59 0.02 2.33; Cu -1.01 0.75 -2.56; Ti -0.99 -1.49 2.27; Ti -1.00 1.51 2.26; Cu 0.18 -1.43 -2.55; Cu 1.47 0.71 -2.58; N 3.21 0.01 1.22; N -0.16 0.01 3.52; N -1.83 -2.90 1.15; N -1.82 2.92 1.15; Cu -2.32 -1.46 -2.68; Ti 1.53 -2.88 2.22; Ti 1.53 2.91 2.22; Cu 0.21 2.93 -2.66; Ti -3.45 0.01 2.16; Cu 2.73 -1.45 -2.66; Cu -3.71 2.15 -0.62; Cu -3.71 -2.18 -0.59; N 2.39 -1.46 3.54; N 2.39 1.49 3.54; Cu -3.59 0.75 -2.68; N -0.16 -2.92 3.53; N -0.16 2.94 3.53; Cu -2.35 2.95 -2.64; Cu -1.03 -3.67 -2.65; N -2.68 -1.45 3.52; N -2.69 1.48 3.51; N -4.35 -1.45 1.15; N -4.35 1.47 1.14; Cu -0.95 -0.71 -4.67; Ti 4.07 -1.45 2.16; Ti 4.07 1.48 2.17; Cu 4.05 0.74 -2.60; Cu 0.31 1.46 -4.67; Cu -4.91 -0.01 -0.36; Cu 1.56 -0.71 -4.68; Ti 0.67 -1.44 4.77; Ti 0.67 1.47 4.77; Ti -1.84 0.01 4.76; Cu 5.20 -0.02 -0.41; Cu -2.21 1.47 -4.68; Cu 0.31 -2.90 -4.66; Cu 2.84 1.47 -4.65; Cu -4.84 -1.43 -2.60; Ti 3.20 0.01 4.75; Ti -1.84 -2.90 4.74; Ti -1.84 2.93 4.73; Cu -3.49 -0.71 -4.71; Cu -2.21 -2.91 -4.70; Cu -0.96 3.66 -4.70; N 4.90 0.01 3.52; N 1.51 0.02 5.98; N -1.02 -1.45 5.98; N -1.02 1.48 5.98; Cu 4.09 -0.71 -4.69; N -5.20 0.01 3.51; Ti -4.37 -1.45 4.73; Ti -4.37 1.48 4.73; Cu -6.07 0.73 -2.61; Cu 0.39 0.02 -6.74; N 1.51 -2.91 5.97; N 1.51 2.94 5.97; Cu -4.76 1.48 -4.70; N -3.55 0.02 5.97; Ti 6.60 0.02 2.15; N -6.88 0.01 1.21; Cu -2.13 0.02 -6.74; Cu -0.87 -2.17 -6.73; Cu -0.86 2.20 -6.74; Cu 1.65 -2.17 -6.74; Cu 1.66 2.20 -6.73; Ti -0.19 0.02 7.29; Cu 2.92 0.02 -6.74; N 4.04 -1.45 5.97; N 4.04 1.48 5.97; Cu -7.38 0.00 -0.65; Cu -6.01 -0.72 -4.68; Ti 2.33 -1.45 7.29; Ti 2.33 1.48 7.29; Ti -0.20 -2.90 7.29; Cu -3.40 -2.18 -6.74; Cu -3.40 2.20 -6.74; Ti -0.20 2.93 7.29; Ti -2.73 -1.45 7.29; Ti -2.73 1.48 7.29; Cu -4.67 0.02 -6.74; Ti -6.92 0.02 4.74; N -1.88 0.02 8.24; N 0.65 1.48 8.37; N 0.65 -1.44 8.38; Cu 5.45 0.01 -6.74; Ti 4.87 0.02 7.29; N 3.17 0.02 8.24; Cu -0.78 0.75 -8.79; N 6.56 0.01 5.97; Cu 0.48 -1.44 -8.78; Ti -5.25 0.02 7.29; Cu 1.74 0.75 -8.80; N -1.88 -2.90 8.37; N -1.88 2.94 8.38; Cu -2.05 -1.45 -8.79; Cu 0.48 2.93 -8.79; Cu 3.00 -1.45 -8.80; Cu -3.32 0.75 -8.80; Cu -2.05 2.93 -8.78; Cu -0.79 -3.63 -8.80; N -4.41 1.48 8.37; N -4.41 -1.44 8.38; Cu 4.27 0.75 -8.79; Cu -7.19 0.02 -6.74; Cu 0.62 0.02 9.98; Cu -4.58 -1.44 -8.78; Cu -0.61 -2.19 9.98; Cu -0.61 2.23 9.98; Cu -1.88 0.02 10.13; Cu 1.92 -2.15 9.98; Cu 1.92 2.18 9.98; Cu -5.84 0.75 -8.79; Cu 3.17 0.02 10.13; Cu -3.13 -2.15 9.98; Cu -3.14 2.18 9.98; N -6.94 0.02 8.24; Cu -0.70 -0.73 -10.83; Cu -4.43 0.02 9.98; Cu 0.56 1.48 -10.88; Cu 1.81 -0.71 -10.85; Cu -1.96 1.49 -10.84; Cu 0.57 -2.89 -10.84; Cu -3.24 -0.71 -10.84; Cu 3.09 1.49 -10.84; Cu -1.97 -2.90 -10.88; Cu -0.72 3.67 -10.84; Cu 5.68 0.02 9.98; Cu 4.36 -0.73 -10.83; Cu -4.50 1.48 -10.88; Cu -6.94 0.02 10.13; Cu -5.75 -0.72 -10.83"}, "notes_on_the_results": {"doubts": ["In its lowest form at the interface the two sides have sheared by 0.5 Å, which one atom couldn't do to a wide interface, so its energy depends on the cell's coverage."]}, "run_times": ["relaxations with the learned potential PET-MAD, which propose the guest's sites, 3 runs (108 to 147 atoms): 102 to 231 s each on 16 vCPUs (AMD EPYC, Intel Xeon).", "r²SCAN relaxation in our DFT code, 7 runs (108 to 147 atoms): 95 to 2,193 s each on 8 vCPUs (AMD EPYC, Intel Xeon).", "r²SCAN single point, with a search for lower electronic states, in our DFT code (108 atoms): 36 s on one H200.", "r²SCAN single point, with a search for lower electronic states, in our DFT code (108 atoms): 615 s on 16 vCPUs (Intel Xeon).", "PBEsol stresses of the perfect crystal, for its lattice, in our DFT code (1 atoms): 4 s on 16 vCPUs (AMD EPYC).", "PBEsol single point, with a search for lower electronic states, in our DFT code, 2 runs (108 to 147 atoms): 392 to 582 s each on 16 vCPUs (AMD EPYC, Intel Xeon).", "PBEsol single point, with a search for lower electronic states, in our DFT code, 2 runs (108 to 147 atoms): 22 to 31 s each on one H200.", "RPBE stresses of the perfect crystal, for its lattice, in our DFT code (1 atoms): 5 s on 16 vCPUs (AMD EPYC).", "RPBE single point, with a search for lower electronic states, in our DFT code, 2 runs (108 to 147 atoms): 699 to 793 s each on 16 vCPUs (AMD EPYC, Intel Xeon).", "RPBE single point, with a search for lower electronic states, in our DFT code, 4 runs (108 to 148 atoms): 30 to 46 s each on one H100.", "r²SCAN relaxation in our DFT code, 7 runs (147 to 148 atoms): 352 to 2,959 s each on 16 vCPUs (AMD EPYC, Intel Xeon 6975P-C).", "r²SCAN single point, with a search for lower electronic states, in our DFT code, 5 runs (147 to 148 atoms): 46 to 77 s each on one H100.", "r²SCAN single point, with a search for lower electronic states, in our DFT code, 2 runs (147 atoms): 448 to 663 s each on 32 vCPUs (AMD EPYC, Intel Xeon).", "RPBE single point, with a search for lower electronic states, in our DFT code, 2 runs (147 atoms): 29 to 37 s each on one H200.", "r²SCAN relaxation in our DFT code, 3 runs (147 to 148 atoms): 27 to 37 s each on one H100.", "r²SCAN relaxation in our DFT code, in which at least one calculation stopped for want of memory: 1,653 s on 16 vCPUs (Intel Xeon).", "PBEsol single point, with a search for lower electronic states, in our DFT code, 4 runs (147 to 148 atoms): 39 to 50 s each on one H100."]}